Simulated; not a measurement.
{"formula": "KPbBiCl6", "space_group": "P-31c", "property": "effective masses", "method": {"name": "r²SCAN+rVV10 without spin–orbit coupling or phonons, as the bare bands' conductivity masses, averaged over each edge's carriers at 300 K", "program": "The DFT code and BoltzTraP2 26.3.1", "known_error": "Without spin–orbit coupling, masses in compounds of Tl, Pb, Bi, Po or At can be far off, and in our tests on two lead chalcogenides were about four times the measured ones or more."}, "notes": ["A carrier's mass is the harmonic mean over directions.", "The distance to the next band is the least at one k-point, among the states within 0.1 eV of the edge.", "A density-of-states mass gives the effective density of states at 300 K, and can lie under the conductivity mass where a band isn't parabolic.", "Spin–orbit coupling on its heavy atoms can change the masses markedly.", "The remaining notes are on the crystal's structure and ground state.", "Without spin–orbit coupling, the gap in r²SCAN+rVV10 of a compound of Pb, Bi or Po can be far wider than the real one, as it is in PbTe and Bi₂Te₃.", "With spin–orbit coupling a gap in r²SCAN+rVV10 is usually too narrow, so it needn't be nearer the real one than the gap without."], "structure": {"cell": {"a": 7.292, "c": 12.729}, "sites": [["K", "2b", 0, 0, 0], ["Pb", "2c", "1/3", "2/3", 0.25], ["Bi", "2d", "2/3", "1/3", 0.25], ["Cl", "12i", 0.0181, 0.3712, 0.6273]], "relaxed_in": "r²SCAN+rVV10", "starting_structure": "a calculated one from the Alexandria database"}, "values": {"electron_mass_mₑ": 0.88, "electron_masses_by_direction_mₑ": {"in the ab plane": 0.68, "along c": 2.0}, "electron_density_of_states_mass_mₑ": 0.91, "effective_density_of_conduction_states_at_300_K_per_cm3": 2.2e+19, "conduction_bottom_at": "Γ", "distance_to_the_next_conduction_band_eV": 0.03, "hole_mass_mₑ": 2.5, "hole_masses_by_direction_mₑ": {"in the ab plane": 2.9, "along c": 1.9}, "hole_density_of_states_mass_mₑ": 2.2, "effective_density_of_valence_states_at_300_K_per_cm3": 8.4e+19, "valence_top_at": "Γ", "distance_to_the_next_valence_band_eV": 0.08}, "ground_state": {"method": "r²SCAN+rVV10", "program": "dft", "energy_above_hull_meV_per_atom": 50, "magnetic_order": "none"}, "run_times": {"this_property": ["r²SCAN+rVV10 single point with band energies, 5 runs (18 atoms, 32 k-points): from 7 s (bands at 24 k-points) to 56 s (bands at 320 k-points) on 16 vCPUs, summing to 2.1 min.", "BoltzTraP2, band interpolation and Boltzmann transport (18 atoms, 6 bands, 117 irreducible k-points): 3 s on 4 vCPUs (Intel Xeon).", "Together these used 34 vCPU-minutes."]}}